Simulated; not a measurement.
{"formula": "Cs2HfF6", "space_group": "P-3m1", "property": "point defect", "of": {"defect": "Cs vacancy"}, "method": {"name": "r²SCAN supercell at one k-point, searched from several starting structures in PBEsol, corrected for its size, and set against HSE06's band edges", "program": "VASP 6.6.1, with our DFT code for the band edges and the permittivity, and pydefect 0.10.1 for the correction"}, "notes": ["Charges from +1 to −1 were calculated, in a supercell of 54 atoms whose images lie 10.0 Å apart. There, at one mean-value k-point, away from Γ, VASP relaxed eight defect structures with PBEsol, and then, with r²SCAN, the best at each charge that the defect held. A relaxation stops, often at its first step in the second functional, once it is predicted to gain under 4 meV more in the first or 8 meV in the second, and that gain is counted. One that runs out of steps may have up to 50 meV left. The size correction (after Kumagai and Oba) uses a static permittivity of 7.2 to 7.5 by axis.", "The band edges are HSE06's, by our DFT code, 9.6 eV apart. Aligned by the mean electrostatic potential, HSE06's valence-band top lies 1.04 eV below r²SCAN's, and its conduction-band bottom 0.27 eV above r²SCAN's, whose gap is 8.27 eV with the supercell's settings. These values leave out spin–orbit coupling, which narrows the ground state's gap by 0.06 eV. Unless it is said below, a deep level stays put while those edges move, so its depth changes by that edge's shift.", "Only the nearest neighbours are listed, so longer bonds may be left out.", "The remaining notes are on the crystal's structure and ground state.", "The gap of a halide in r²SCAN is typically 25 to 35% too narrow, by our tests."], "caution": "Some of these results are doubtful; see the notes after them.", "values": {"stable_charges": null, "transition_levels": null, "formation_energy_with_fermi_level_at_valence_band_top_eV": null, "formation_energy_with_fermi_level_in_mid_gap_eV": null}, "structure": {"cell": {"a": 6.382, "c": 4.982}, "sites": [["Cs", "2d", "1/3", "2/3", 0.3033], ["Hf", "1a", 0, 0, 0], ["F", "6i", 0.1514, 0.8486, 0.7778]], "relaxed_in": "r²SCAN", "starting_structure": "a measured one from the Crystallography Open Database"}, "ground_state": {"method": "r²SCAN", "program": "our DFT code", "energy_above_hull_meV_per_atom": 0, "magnetic_order": "none"}, "notes_on_the_results": {"notes": ["The defect's levels aren't settled, since at a charge of 0 the whole cell rearranged.", "The study goes on without counting those runs of the defect, so none of the numbers below is settled. The perfect crystal itself may gain by the distortion that one of the defect's states sets off. As the Fermi level rises through the gap, the defect's charge goes from +1 to 0, then −1. (+1/0) isn't settled: it comes out 0.20 eV above the valence-band top and 9.38 eV below the conduction-band bottom, but would move towards the trapped hole's level by as much as that one is too deep. The crossing (+1/−1) doesn't depend on that, and lies 1.35 eV above the valence-band top. (0/−1) lies 2.50 eV above the valence-band top and 7.08 eV below the conduction-band bottom: its hole traps itself on a single F (one with 3 Cs and 1 Hf neighbours). That comes from the closed shell's own orbital, counted from the band edge, which avoids the self-interaction that spreads such a carrier. This level moves with that edge, so HSE06's shift is no part of its depth.", "At a charge of −1, its 12 nearest F (at first 3.10 to 3.30 Å away) move about 0.1 Å outwards. At a charge of +1, one F atom nearby moves 2.7 Å towards the site, and then has 1 Hf at 1.96 Å, while 3 other F atoms move 2.4 to 2.5 Å towards the site, and two F have formed a bond of 1.66 Å. At a charge of 0 the defect has the trapped hole. 95% of its orbital is on one F. The F's bond to Hf, of 1.99 Å, lengthens by 0.45 Å, and its 3 bonds to Cs, of 3.09 to 3.30 Å, lengthen by between 0.20 and 0.62 Å. The F moves 0.61 Å relative to those neighbours.", "Formation energy, not settled: −0.91 eV with the Fermi level in mid-gap (1.18 eV at the valence-band top and −5.70 eV at the conduction-band bottom), under the conditions of growth that favour the defect most, with a chemical potential, counted from the element at 0 K, of −5.30 eV for Cs, in equilibrium with F₂ gas at 1000 K and 1 bar and solid CsHfF₅ (structure by analogy). Under the conditions that favour it least, it costs 5.10 eV more. Where the energy is below zero, the defect would form until it had moved the Fermi level.", "At a charge of 0 the defect can capture an electron from the conduction-band bottom, which frees 7.08 eV. Its luminescence isn't settled, since its levels aren't, so these numbers are only for information. The atoms then move, by 7.6 amu^½ Å in mass-weighted distance, and give 2.51 eV to phonons, so the emission peaks at 4.57 eV. Of that relaxation, 0.61 eV is the correction for the cell's size, mostly for the ions' polarisation beyond it. The motion and its forces are only those within the cell. By the forces that set off that motion, the phonons' mean energy is 29 meV, and so the Huang–Rhys factor is 87. That makes the band 0.63 eV wide at half its height in the cold, and 0.89 eV at 300 K. The two states' parabolas cross 2.1 eV up, which is the classical barrier to capture without light. Any error in HSE06's gap passes into these energies.", "At a charge of 0 and −1 at least one starting structure didn't settle, or rearranged the whole cell, and is left out.", "These further numbers aren't settled. A state at a charge of 0 isn't counted, since the whole cell rearranged. If it is counted, then by r²SCAN's own states, at +1, 0 and −1, without the trapped one, the uncounted state at a charge of 0 misses being stable by 0.39 eV.", "The remaining notes are on the crystal's structure and ground state.", "Learned potentials relaxed some other structures of this formula and put them higher, and DFT didn't calculate them, so one may still be lower."], "on_the_method": {"known_error": "This sort of defect wasn't checked systematically, but donors' levels deeper than 0.1 eV were 0.4 eV from measured ones on average, and anion vacancies' 0.6 eV; formation energies were 0.5 eV off for Schottky and Frenkel pairs, nearly all in halides, and a like calculation of neutral oxygen vacancies was 0.8 eV off."}}, "run_times": {"this_property": ["Our DFT code, r²SCAN single point (9 atoms, 60 k-points): 3 s on 4 vCPUs (Intel Xeon Platinum 8488C).", "Our DFT code, HSE06 single point with band energies (9 atoms, 36 k-points, bands at 2 k-points): 36 s on 16 vCPUs (Intel Xeon).", "Our DFT code, r²SCAN single point with band energies (9 atoms, 150 k-points, bands at 4 k-points): 8 s on 4 vCPUs (Intel Xeon 6975P-C).", "Our DFT code, r²SCAN DFPT Γ-point phonons, permittivity and Born charges with their ground state (9 atoms, 60 k-points, further k-points of its own for the field's response): 32 s on 4 vCPUs (AMD EPYC).", "pydefect, finite-size charge corrections, 17 runs: 2 to 3 s each on 4 vCPUs, summing to 40 s.", "Its runs, timed or not, include those on the perfect crystal, and any on an element, but not those behind its hull of competing phases."]}}